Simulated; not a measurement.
{"kind": "the pinning of a ferroelectric domain wall by a point defect", "material": "LiNbO₃", "phase": "the lithium niobate structure (R3c, on hexagonal axes), whose non-polar parent is R-3c", "condition": "on its own relaxed lattice", "wall": "180° wall on (11-20), the Y wall", "defect": "Nb in place of Li, with a charge of +4", "site": "at (0.25, 0.25, 0.25) of the non-polar parent's rhombohedral cell", "method": "Plane-wave PAW DFT at 0 K, with no applied field and no zero-point energy, in our DFT code, whose builds are named with the runs below. The main method is r²SCAN+rVV10, on whose forces the structures were relaxed. The periodic cell has 220 sites and two walls, and is 28 Å long. Its vectors are held at the clean cell's, midway through a step. The defect repeats every 8.9 Å along the wall, one to 82 Å², and every energy is for that area. A uniform background balances its charge, with no correction. Its images make a charged sheet, whose field can attract a wall that is more polarisable than a domain. One wall was put at 4 places, 2.6 Å apart. At each, the defect began on its own site, wherever the switching had carried that, and its diffusion wasn't searched. Deep in a domain the defect lies 9.0 Å or more from either wall. Each time DFT relaxed it, the learned potential PET-MAD then relaxed 11 shaken copies, and DFT tried the lowest other forms that it found, and those from the wall's other places, if any. Switching carries the defect along, and a wall that leaves it behind wasn't calculated. A wall's stated distance leaves out any slide or lean of under a fifth of a step. At its lowest place, the host's moves and any empty site count from a clean cell whose wall lies only about there, which can shift them by 0.1 Å or more. A climbing elastic band joins each place to the next. It began on the clean wall's path, and on another too where PET-MAD found a lower one from other orders of the moving rows. The values in r²SCAN, PBEsol, LDA and HSE06 are single points on the main method's structures, stretched to each one's own lattice, which tend to agree better than separate relaxations would. A step has separate humps for Li's and Nb's crossings, and the LDA's higher one can differ from the main method's, so no barrier is given in the LDA, and its energies at the bands' tops may lie under its own tops. Our DFT code's energies are on a shifted 2×2×1 k-mesh, at a cutoff of 540 eV (510 in HSE06). Its search for lower electronic states was on for each of those points, which were closed shells, without spin.", "numerical_checks": "For 55 cases in AlN, GaN and ZnO, a cell of 1.5 or 2 times the area, with longer columns, changed 54 bindings by 0.012 eV on average (7% of their mean size, and 0.15 eV at most, though some under 0.04 eV rose by half or more), and one by 0.22 eV, or 46% (GaN's N vacancy with a charge of +3, which took another form in the wider cell). But the barrier through the defect, less the clean wall's, fell in 46 of the 47 that have one, on average by about 100% of its mean size, and in nine enough to change its sign. For three defects in PbTiO₃, at 2.25 times the area, those two changes were 27% and 87%. For six at HfO₂'s Pbca wall, at twice the area, they were 7% and 104%, and for a charged vacancy the second changed sign. At another of HfO₂'s (010) walls three bindings fell by 8 to 38%, most for a charged vacancy that had held the wall partway through a step. So barriers, and such bindings, hold only for the cell that is named. Other walls of fluorites, and the niobates, hadn't been compared so. In 16 cases VASP's bindings on the same structures differed by 4% on average. Three times as many shaken copies changed none of 15 defects in AlN, HfO₂ and PbTiO₃ by over 1 meV, but shakes can miss a lower form altogether. Only fluorites can have had such starts, and the method says if they did. ", "series": ["The 180° wall on (11-20), the Y wall, in LiNbO₃, on its own relaxed lattice, with a defect at (0.25, 0.25, 0.25) of the non-polar parent's rhombohedral cell, in a supercell of 220 sites, changing the defect"], "lab_check": "No measured barrier or binding energy was found, nor any directly measured wall energy, so those are unchecked. The main method met all three marks on walls' structure, which were set beforehand. Across LiNbO₃'s Y wall Nb's shift changes by 55.5 pm, against an imaged 55 (1% more), and goes from −90% to +90% in 4.8 Å, against 2.6 to 5.2 (arXiv:1807.06525). The Y wall is 11% lower than the X wall, and is the one that real domains favour (as quoted in arXiv:1611.02059).", "doubts": ["Some of these results are doubtful; see the notes after them."], "frame": "The wall lies in the xy plane, with the domain A above it and B below, and a step moves it upwards, so that B grows. From the non-polar parent, A's cations are shifted against its anions towards +x, and B's towards −x, and at a 90° wall both towards +z as well. A row is a line of atoms along x.", "meanings": "The binding energy is how far the lowest of the wall's places lies below the defect deep in the domain that it prefers. It's about zero or negative for a defect that repels the wall. The highest climb is the largest rise from any place to a later one as the wall passes, where steps beyond those calculated are taken to have the clean barrier.", "binding_energy_eV": {"r²SCAN+rVV10": 0.081, "r²SCAN": 0.08, "PBEsol": 0.065, "LDA": 0.063, "HSE06": 0.083}, "energy_deep_in_B_less_that_deep_in_A_eV": {"r²SCAN+rVV10": 0.001, "r²SCAN": 0.0, "PBEsol": 0.003, "LDA": 0.005, "HSE06": 0.0}, "clean_wall's_barrier_eV": {"r²SCAN+rVV10": 0.212, "r²SCAN": 0.214, "PBEsol": 0.172}, "barrier_of_the_step_through_the_defect_upwards_and_downwards_eV": {"r²SCAN+rVV10": [1.215, 1.227], "r²SCAN": [1.233, 1.242], "PBEsol": [1.11, 1.121], "HSE06": [1.297, 1.301]}, "highest_climb_to_pass_the_defect_upwards_and_downwards_eV": {"r²SCAN+rVV10": [1.34, 1.258], "r²SCAN": [1.356, 1.276], "PBEsol": [1.227, 1.159], "HSE06": [1.411, 1.328]}, "as_the_wall_passes": {"states": ["defect deep in A", "wall 3.9 Å below the defect", "top of band 1", "wall 1.3 Å below the defect", "top of band 2", "wall 1.3 Å above the defect", "top of band 3", "wall 3.8 Å above the defect", "defect deep in B"], "energies_eV": {"r²SCAN+rVV10": [0.0, -0.081, 0.049, 0.044, 1.259, 0.032, 0.186, 0.002, 0.001], "r²SCAN": [0.0, -0.08, 0.044, 0.043, 1.276, 0.034, 0.176, 0.002, 0.0], "PBEsol": [0.0, -0.065, 0.053, 0.052, 1.162, 0.041, 0.163, 0.009, 0.003], "LDA": [0.0, -0.063, 0.05, 0.044, 1.109, 0.029, 0.165, 0.011, 0.005], "HSE06": [0.0, -0.083, 0.026, 0.031, 1.327, 0.026, 0.157, -0.001, 0.0]}}, "in_r²SCAN+rVV10": {"clean_wall_energy_mJ_per_m2": 174, "single_domain": {"lattice_Å": {"a": 5.117, "c": 13.838}, "change_of_polarisation_as_the_wall_passes_by_Berry_phases_µC_per_cm2": 165.4}, "deep_in_A": {"Nb in place of Li": {"distances_to_the_nearest_counter_ions_Å": [1.89, 1.91, 1.92, 2.07, 2.08, 2.14], "Bader_charge": 2.85}, "furthest_move_of_a_host_atom": "Nb, by 0.32 Å"}, "deep_in_B": {"Nb in place of Li": {"distances_to_the_nearest_counter_ions_Å": [1.89, 1.91, 1.92, 2.07, 2.08, 2.14], "Bader_charge": 2.86}, "furthest_move_of_a_host_atom": "Nb, by 0.32 Å"}, "at_the_lowest_of_the_wall's_places": {"Nb in place of Li": {"distances_to_the_nearest_counter_ions_Å": [1.89, 1.91, 1.92, 2.06, 2.08, 2.15], "Bader_charge": 2.85}, "furthest_move_of_a_host_atom": "Nb, by 0.26 Å"}}, "from_the_last_filled_level_to_the_first_empty_one_on_the_k-mesh_deep_in_A_deep_in_B_and_at_the_lowest_place_eV": {"r²SCAN+rVV10": [3.5, 3.51, 3.47], "HSE06": [4.47, 4.47, 4.43], "with_the_walls_and_no_defect": {"r²SCAN+rVV10": 3.61, "HSE06": 4.6}}, "structure_in_r²SCAN+rVV10": {"about": "The atoms within 3.9 Å of the defect at the lowest of the wall's places, in Å from it.", "atoms": ["Nb 0.000 0.000 0.000", "O -0.758 1.496 0.881", "O -0.737 -1.559 0.827", "O -0.678 -0.008 -1.793", "O 1.439 0.140 1.474", "O 1.484 1.153 -0.895", "O 1.479 -1.419 -0.633", "Nb 3.087 -0.037 -0.058", "Nb 0.640 1.583 2.668", "Nb 0.664 1.447 -2.776", "Nb 0.661 -3.137 -0.022", "O -0.667 2.719 -1.634", "O -0.744 0.027 3.177", "O -0.725 -2.827 -1.560", "O -3.053 -0.208 1.585", "O -3.021 1.513 -0.710", "O -3.042 -1.335 -1.050", "Nb -1.761 -1.474 2.718", "Nb -1.782 3.091 -0.169", "Nb -1.779 -1.669 -2.705", "Li 2.107 -1.567 -2.566", "Li 2.299 2.887 -0.040", "Li 2.252 -1.478 2.531", "Li -2.374 -2.887 -0.036", "Li -2.318 1.370 -2.612", "Li -2.407 1.490 2.527", "O 1.548 2.977 1.836", "O 1.561 -3.149 1.612"]}, "notes_on_the_results": {"doubts": ["The lowest place is at an end of the range, so a deeper one may lie beyond it."]}, "run_times": ["r²SCAN+rVV10 relaxation of the unit cell in our DFT code, with starts or steps proposed by the learned potential PET-MAD, and its Berry phases (10 atoms): 77 s on 8 vCPUs (AMD EPYC).", "r²SCAN+rVV10 relaxations and elastic bands of a clean wall in our DFT code, with starts or steps proposed by the learned potential PET-MAD (110 atoms): 1,343 s on 8 vCPUs (AMD EPYC).", "r²SCAN+rVV10 single points in our DFT code, with a search for lower electronic states, 3 runs (110 to 220 atoms): 279 to 1,791 s each on 16 vCPUs (AMD EPYC, Intel Xeon).", "r²SCAN+rVV10 relaxations and elastic bands of the clean wall in the defect's cell, in our DFT code, with starts or steps proposed by the learned potential PET-MAD (220 atoms): 1,283 s on 32 vCPUs (AMD EPYC).", "r²SCAN+rVV10 relaxations of the defect with the wall at one place, in our DFT code, with starts or steps proposed by the learned potential PET-MAD, 6 runs (220 atoms): 317 to 483 s each on 16 vCPUs (AMD EPYC, Intel Xeon).", "r²SCAN+rVV10 relaxations in our DFT code, where the defect's forms at the wall's places differed, from each other's: 9 s on 16 vCPUs (AMD EPYC).", "r²SCAN+rVV10 elastic bands of one step of the wall, in our DFT code, with starts or steps proposed by the learned potential PET-MAD, 3 runs (220 atoms): 1,344 to 3,204 s each on 16 vCPUs (AMD EPYC, Intel Xeon).", "r²SCAN relaxation of the unit cell in our DFT code, with starts or steps proposed by the learned potential PET-MAD, and its Berry phases (10 atoms): 94 s on 8 vCPUs (AMD EPYC).", "r²SCAN single points in our DFT code, with a search for lower electronic states, 2 runs (220 atoms): 487 to 1,578 s each on 16 vCPUs (AMD EPYC).", "PBEsol relaxation of the unit cell in our DFT code, with starts or steps proposed by the learned potential PET-MAD, and its Berry phases (10 atoms): 50 s on 8 vCPUs (AMD EPYC).", "PBEsol single points in our DFT code, with a search for lower electronic states, 2 runs (220 atoms): 149 to 337 s each on 16 vCPUs (AMD EPYC).", "LDA relaxation of the unit cell in our DFT code, with starts or steps proposed by the learned potential PET-MAD, and its Berry phases (10 atoms): 43 s on 8 vCPUs (AMD EPYC).", "LDA single points in our DFT code, with a search for lower electronic states, 2 runs (220 atoms): 140 to 305 s each on 16 vCPUs (AMD EPYC).", "HSE06 relaxation of the unit cell in our DFT code, with starts or steps proposed by the learned potential PET-MAD (10 atoms): 138 s on 8 vCPUs (AMD EPYC).", "HSE06 single points in our DFT code, with a search for lower electronic states, 2 runs (220 atoms): 99 to 151 s each on one H200."]}